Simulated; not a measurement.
{"formula": "SmFeC2", "space_group": "Amm2", "property": "altermagnetism and spin splitting", "method": {"name": "r²SCAN", "program": "our DFT code", "known_error": "Its classing of a given order agreed with a second analysis for all 137 antiferromagnets in our tests, so it is as sure as the calculated order and structure."}, "notes": ["In the calculated order, spins are opposed in half of the Fe–Fe pairs at 3.74 Å and in all at 3.88 Å. The real crystal's pattern can be another.", "The class leaves out the moments of the 4f electrons that are held in the core, and so holds only while those have no order of their own.", "The remaining notes are on the crystal's structure and ground state.", "Sm is calculated as trivalent, with its 4f electrons held in the core, so their moment and levels are left out. Its PAW file is pslibrary's, regenerated with an added f projector that was set by agreement with VASP.", "r²SCAN puts the magnetic metals Cr, Fe and Co too low in energy beside many of their compounds, so one that has been made can seem unstable, most of all where that element is among its competing phases.", "r²SCAN can give a metal moments that are too large, or that the real one lacks, and can choose the wrong order."], "caution": "The crystal's structure or ground state is in some doubt; see the notes after the results.", "structure": {"cell": {"a": 3.882, "b": 4.542, "c": 5.942}, "sites": [["Sm", "2a", 0, 0, 0], ["Fe", "2b", 0.5, 0, 0.407], ["C", "4e", 0.5, 0.155, 0.7165]], "relaxed_in": "r²SCAN", "starting_structure": "a calculated one from the Materials Project"}, "values": {"is_altermagnet_without_4f_moments": false, "largest_spin_moment_within_a_sphere_without_4f_moments_μB": 1.89}, "ground_state": {"method": "r²SCAN", "program": "our DFT code", "energy_above_hull_meV_per_atom": 5, "magnetic_order_without_4f_moments": "antiferromagnetic"}, "notes_on_the_results": {"notes": ["It isn't an altermagnet, since a translation takes one spin's atoms to the other's, which makes the two spins' bands the same at every k-point. None of the orders that were searched is one.", "The remaining notes are on the crystal's structure and ground state.", "In its magnetic order, a distortion shifts atoms by up to 0.03 Å, which is averaged out in the structure that is given."]}}